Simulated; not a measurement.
{"material": "amorphous SiO₂/largely crystalline HfO₂ with an oxide layer of 50% V and 50% Y", "family": "dipole layers between amorphous silica and largely crystalline hafnia", "design": {"dopant": "V", "codopant": "Y", "share": 50}, "added_cations_1e14_per_cm2": {"V": 3.63, "Y": 3.63}, "method": "Learned potentials made this structure. NEP89 quenched the two films, and PET-MAD relaxed them, and then, with every mass set to 25 u, melted the middle of the stack at 5000 K, held it at 3200 K for 4.5 ps, cooled it to 1400 K in 9 ps and then to 100 K, and relaxed it. r²SCAN at 500 eV (PAW, Γ point, dipole correction) then relaxed it for up to 12 steps, towards 0.12 eV/Å. Atoms tagged 0 stayed where the potentials put them, and those tagged 2 moved as one body. The undoped stacks' and crystalline oxides' values were calculated beforehand in the DFT code, with the same PAW files. A threshold shift is the vacuum step of a blank, which is the same stack with a layer of HfO₂, less this stack's.", "check_against_measurements": "This method missed its check: for six elements, differences between mean shifts were 0.32 V off, where 0.25 was allowed and predicting no change gives 0.44. That supports a large change's direction, and not its size. The other quantities are unchecked. No measured shift was compared for V. Measured with Y alone, in other stacks: −0.14 V for 0.1 nm of its oxide, and −0.22 V for 0.7 nm (Zheng et al., IEEE Transactions on Electron Devices, 2022).", "limits": "There is no silicon channel, gate metal or fixed charge, and the layer was put at the interface by hand. The potentials have no explicit long-range electrostatics. PET-MAD's energies favour large dipoles more than r²SCAN's do, so it probably exaggerates differences between layers. The slab's free faces can set its gap. The melt's height is fixed by an assumed volume for each oxide, which the added thickness mostly repeats.", "note": "This is one small glass. Its step scatters from glass to glass by 0.6 to 1.2 V, depending on the layer, so only the mean of many is a prediction. A state's shares are as the DFT code divides it among the atoms, and another division would give other shares.", "zero_of_the_shifts": "The blank only adds HfO₂ to HfO₂, which should shift nothing, yet its vacuum step lies 0.26 ± 0.05 V from that of the stack with no layer, for an unknown cause. So the zero of these shifts is unsure by about that much, and those from the blank were mostly more negative than the measured ones. This layer's mean shift is negative from the blank and positive from the stack with no layer, so the calculation doesn't show which way it moves a threshold.", "threshold_shift_of_all_cells_V": {"mean": -0.261, "standard_error": 0.068, "cells": 127, "mean_from_the_stack_with_no_layer": 0.007}, "r2SCAN": {"vacuum_step_hafnia_less_silica_eV": -2.116, "slab_gap_eV": 3.009, "highest_filled_state_shares": {"O": 0.95, "Si": 0.0, "Hf": 0.05, "V": 0.0, "Y": 0.0}, "lowest_empty_state_shares": {"O": 0.28, "Si": 0.02, "Hf": 0.0, "V": 0.68, "Y": 0.02}, "threshold_shift_V": 0.654, "largest_force_left_eV_per_angstrom": 0.118, "dopants": {"V": {"effective_coordination_number": 3.8, "oxygen_bond_angstrom": 1.704, "share_of_its_oxygens_on_Si": 0.31, "share_of_its_oxygens_on_Hf": 0.38}, "Y": {"effective_coordination_number": 4.41, "oxygen_bond_angstrom": 2.217, "share_of_its_oxygens_on_Si": 0.31, "share_of_its_oxygens_on_Hf": 0.5}}, "Si_O_Si_bridges": 42, "oxygens_on_one_Si": 12, "O_O_bonds": 0}, "structure_from_the_learned_potentials": {"cell_angstrom": [10.5, 10.5, 30.0], "elements": "O Si O O O O O O O O O O O Si Si Si O O Si Si O O O O Si Si O Si Si O Si O Si O O O O Si O Si Si O O O Si O O O O O Si O O O O O O O Si O Si O Si O O Si Si Si Si O O O Hf O O Hf Hf O O O O O O O O O O O O Hf O O O Hf O Hf O O O O O O Hf O Hf O O Hf Hf Hf O O Hf O O O Hf Hf O O O O Hf O Hf Hf O Hf O Hf O Hf O O Hf Hf O O O Hf O O O Hf V O O O V O V O O O Y O O O Y O O O O V O Y Y O", "tags": "011001110001000011001101111100011001001110000010100101100001111000110011111211222221112122211112112122211122112122221122112121221122211222111212111111111111111111111111", "positions_angstrom": [[9.02, 7.674, 6.23], [8.287, 8.193, 12.378], [3.365, 7.22, 10.727], [6.569, 7.898, 8.84], [5.704, 0.952, 7.882], [3.913, 9.047, 14.323], [7.86, 6.824, 13.046], [2.697, 1.727, 9.834], [7.184, 9.766, 6.292], [5.627, 4.313, 5.664], [6.888, 3.154, 7.549], [0.899, 2.884, 11.191], [9.786, 10.264, 6.19], [10.114, 6.482, 6.568], [3.222, 9.884, 6.51], [6.782, 3.162, 5.92], [9.811, 8.644, 12.923], [1.27, 7.248, 13.713], [4.653, 4.762, 6.93], [9.652, 3.538, 6.204], [5.507, 5.895, 10.432], [0.885, 7.56, 11.038], [3.261, 10.345, 8.062], [5.995, 2.638, 9.911], [3.978, 5.733, 10.968], [2.088, 7.844, 9.945], [1.986, 9.478, 9.924], [0.861, 8.277, 12.507], [9.175, 4.836, 8.826], [6.327, 1.685, 5.43], [5.993, 0.391, 6.358], [6.746, 10.049, 10.217], [3.404, 9.999, 13.109], [0.166, 2.249, 6.063], [3.303, 5.57, 6.505], [7.931, 4.568, 15.052], [5.41, 5.811, 7.896], [2.508, 6.942, 6.922], [4.593, 10.073, 11.982], [7.008, 2.611, 11.217], [7.666, 8.888, 9.527], [2.224, 7.022, 8.515], [3.272, 8.268, 6.43], [9.987, 6.098, 8.16], [8.67, 9.215, 6.72], [1.891, 0.118, 5.889], [8.44, 8.143, 10.741], [4.352, 3.371, 7.766], [6.521, 1.337, 12.092], [10.084, 5.055, 5.758], [0.534, 0.724, 6.592], [8.637, 2.4, 10.904], [1.067, 7.062, 6.211], [3.403, 2.753, 12.099], [6.865, 3.955, 12.015], [8.748, 9.251, 8.342], [8.274, 3.358, 5.349], [9.363, 3.619, 7.788], [5.638, 2.512, 8.355], [3.03, 4.505, 10.331], [6.223, 10.299, 11.758], [4.086, 5.529, 12.567], [9.854, 3.402, 11.343], [4.597, 10.316, 5.79], [0.81, 0.624, 8.222], [6.348, 6.304, 9.095], [2.464, 3.026, 10.805], [5.181, 7.258, 16.247], [2.168, 0.381, 9.112], [7.698, 5.417, 9.09], [7.132, 9.321, 12.687], [9.823, 4.611, 10.277], [10.441, 7.7, 15.48], [8.573, 7.032, 18.306], [7.337, 9.406, 20.965], [2.021, 0.732, 24.219], [1.983, 9.706, 20.419], [0.919, 9.316, 15.618], [3.77, 7.131, 24.65], [3.77, 9.938, 24.591], [7.269, 9.94, 24.599], [7.272, 1.881, 24.649], [3.771, 4.688, 24.596], [3.956, 5.96, 20.827], [5.737, 8.822, 16.211], [2.098, 7.255, 19.64], [9.011, 4.735, 22.643], [4.934, 6.441, 14.894], [9.02, 7.456, 22.835], [9.02, 0.734, 24.221], [5.519, 9.983, 22.637], [7.354, 5.6, 20.101], [3.844, 7.139, 17.145], [4.144, 7.156, 19.176], [0.14, 8.778, 20.967], [2.021, 5.983, 24.223], [10.392, 6.078, 20.359], [2.004, 4.393, 19.048], [9.01, 9.984, 22.637], [2.469, 3.775, 14.595], [7.269, 4.69, 24.604], [5.52, 4.734, 22.642], [5.522, 0.733, 24.223], [6.585, 6.739, 16.878], [5.504, 9.952, 20.46], [3.834, 8.795, 20.931], [3.77, 1.879, 24.649], [0.272, 3.319, 23.123], [1.892, 2.352, 19.906], [1.872, 5.476, 20.655], [2.018, 4.73, 22.641], [0.544, 6.843, 17.228], [3.773, 8.568, 23.12], [2.022, 2.204, 22.831], [5.521, 7.456, 22.838], [2.018, 9.979, 22.636], [5.404, 4.45, 20.541], [9.018, 4.449, 20.514], [0.268, 9.938, 24.589], [0.272, 7.131, 24.649], [3.131, 0.739, 19.896], [9.151, 9.353, 18.806], [0.271, 8.568, 23.119], [3.268, 0.912, 13.998], [7.271, 3.324, 23.126], [9.235, 10.35, 20.53], [7.272, 7.132, 24.651], [3.772, 3.32, 23.123], [0.408, 3.544, 20.993], [7.594, 8.663, 17.502], [0.272, 1.879, 24.648], [9.019, 5.985, 24.226], [5.523, 2.206, 22.837], [7.224, 3.419, 21.087], [7.34, 5.349, 18.134], [5.522, 5.984, 24.227], [9.021, 2.208, 22.835], [0.27, 4.689, 24.594], [6.834, 3.258, 18.069], [10.477, 7.675, 18.975], [3.702, 3.342, 20.936], [2.021, 7.453, 22.833], [0.594, 0.821, 20.555], [7.27, 8.573, 23.123], [4.748, 10.192, 15.524], [3.765, 0.345, 16.743], [5.026, 3.304, 14.224], [1.304, 9.368, 18.573], [3.575, 2.717, 13.822], [5.621, 8.561, 18.995], [7.121, 1.661, 18.655], [5.821, 0.715, 14.986], [8.558, 1.565, 19.615], [5.264, 5.415, 18.759], [0.53, 4.269, 17.322], [0.043, 5.434, 15.206], [1.24, 2.187, 18.031], [1.952, 9.511, 12.57], [2.911, 5.945, 14.287], [9.726, 3.82, 12.909], [8.701, 8.482, 15.934], [10.02, 2.969, 15.706], [5.831, 1.282, 19.739], [9.51, 4.154, 14.645], [7.188, 0.319, 17.628], [6.413, 5.303, 13.506], [1.622, 0.246, 16.99], [9.208, 4.382, 18.491]]}, "structure_after_r2SCAN": {"cell_angstrom": [10.5, 10.5, 30.0], "elements": "O Si O O O O O O O O O O O Si Si Si O O Si Si O O O O Si Si O Si Si O Si O Si O O O O Si O Si Si O O O Si O O O O O Si O O O O O O O Si O Si O Si O O Si Si Si Si O O O Hf O O Hf Hf O O O O O O O O O O O O Hf O O O Hf O Hf O O O O O O Hf O Hf O O Hf Hf Hf O O Hf O O O Hf Hf O O O O Hf O Hf Hf O Hf O Hf O Hf O O Hf Hf O O O Hf O O O Hf V O O O V O V O O O Y O O O Y O O O O V O Y Y O", "tags": "011001110001000011001101111100011001001110000010100101100001111000110011111211222221112122211112112122211122112122221122112121221122211222111212111111111111111111111111", "positions_angstrom": [[9.02, 7.674, 6.23], [8.389, 8.115, 12.356], [3.405, 7.176, 10.715], [6.569, 7.898, 8.84], [5.704, 0.952, 7.882], [4.115, 8.775, 14.339], [7.893, 6.755, 13.007], [2.802, 1.669, 9.87], [7.184, 9.766, 6.292], [5.627, 4.313, 5.664], [6.888, 3.154, 7.549], [0.852, 2.773, 10.929], [9.786, 10.264, 6.19], [10.114, 6.482, 6.568], [3.222, 9.884, 6.51], [6.782, 3.162, 5.92], [9.914, 8.517, 12.896], [1.32, 6.947, 13.659], [4.653, 4.762, 6.93], [9.652, 3.538, 6.204], [5.535, 5.858, 10.438], [0.935, 7.465, 11.02], [3.261, 10.345, 8.062], [5.955, 2.612, 9.92], [4.008, 5.687, 10.973], [2.123, 7.826, 9.948], [1.995, 9.465, 9.935], [0.947, 8.077, 12.533], [9.175, 4.836, 8.826], [6.327, 1.685, 5.43], [5.993, 0.391, 6.358], [6.82, 10.022, 10.234], [3.559, 9.759, 13.16], [0.166, 2.249, 6.063], [3.303, 5.57, 6.505], [8.137, 4.394, 14.972], [5.41, 5.811, 7.896], [2.508, 6.942, 6.922], [4.722, 9.879, 12.022], [7.021, 2.523, 11.17], [7.701, 8.85, 9.53], [2.224, 7.022, 8.515], [3.272, 8.268, 6.43], [9.987, 6.098, 8.16], [8.67, 9.215, 6.72], [1.891, 0.118, 5.889], [8.484, 8.07, 10.714], [4.352, 3.371, 7.766], [6.525, 1.283, 12.088], [10.084, 5.055, 5.758], [0.534, 0.724, 6.592], [8.618, 2.272, 10.762], [1.067, 7.062, 6.211], [3.093, 2.759, 12.282], [6.983, 3.875, 11.969], [8.748, 9.251, 8.342], [8.274, 3.358, 5.349], [9.363, 3.619, 7.788], [5.638, 2.512, 8.355], [3.072, 4.436, 10.356], [6.323, 10.222, 11.781], [4.136, 5.448, 12.568], [9.831, 3.263, 11.222], [4.597, 10.316, 5.79], [0.81, 0.624, 8.222], [6.348, 6.304, 9.095], [2.45, 2.97, 10.802], [5.353, 6.691, 16.368], [2.168, 0.381, 9.112], [7.698, 5.417, 9.09], [7.298, 9.296, 12.691], [9.756, 4.585, 10.303], [10.651, 7.142, 15.56], [8.772, 6.317, 18.359], [7.615, 8.602, 21.032], [2.275, -0.052, 24.263], [2.212, 8.975, 20.458], [1.216, 8.692, 15.775], [4.024, 6.347, 24.694], [4.024, 9.154, 24.635], [7.523, 9.156, 24.643], [7.526, 1.097, 24.693], [4.025, 3.904, 24.64], [4.192, 5.178, 20.91], [5.989, 8.225, 16.271], [2.329, 6.481, 19.722], [9.265, 3.951, 22.687], [4.975, 6.004, 14.977], [9.273, 6.672, 22.879], [9.274, -0.05, 24.265], [5.773, 9.199, 22.681], [7.592, 4.828, 20.14], [4.048, 6.627, 17.31], [4.385, 6.442, 19.304], [0.385, 8.024, 21.02], [2.275, 5.199, 24.267], [10.619, 5.306, 20.419], [2.223, 3.658, 19.068], [9.264, 9.2, 22.681], [2.662, 3.444, 14.984], [7.522, 3.906, 24.648], [5.774, 3.95, 22.686], [5.776, -0.051, 24.266], [6.743, 6.079, 16.936], [5.814, 9.168, 20.531], [4.092, 8.062, 20.952], [4.024, 1.095, 24.693], [0.525, 2.535, 23.167], [2.102, 1.634, 19.884], [2.11, 4.703, 20.704], [2.272, 3.946, 22.684], [0.736, 6.133, 17.256], [4.026, 7.784, 23.164], [2.275, 1.42, 22.875], [5.775, 6.672, 22.881], [2.272, 9.195, 22.68], [5.654, 3.685, 20.566], [9.262, 3.666, 20.513], [0.522, 9.154, 24.632], [0.525, 6.347, 24.693], [3.254, -0.02, 19.68], [9.379, 8.62, 18.884], [0.525, 7.784, 23.163], [3.388, 0.682, 13.985], [7.525, 2.54, 23.17], [9.496, 9.606, 20.596], [7.526, 6.348, 24.695], [4.025, 2.536, 23.167], [0.655, 2.781, 21.03], [7.813, 7.978, 17.597], [0.526, 1.095, 24.692], [9.273, 5.201, 24.27], [5.777, 1.422, 22.881], [7.465, 2.651, 21.132], [7.562, 4.662, 18.167], [5.776, 5.2, 24.271], [9.275, 1.424, 22.879], [0.523, 3.905, 24.638], [7.011, 2.55, 18.229], [10.696, 6.908, 19.045], [3.935, 2.553, 20.954], [2.274, 6.669, 22.877], [0.837, 0.08, 20.618], [7.524, 7.789, 23.167], [5.107, 9.662, 15.578], [4.113, -0.18, 16.768], [5.11, 3.025, 14.081], [1.504, 8.564, 18.656], [3.612, 2.458, 13.918], [5.926, 7.809, 19.062], [7.342, 0.956, 18.796], [6.099, 0.246, 15.002], [8.81, 0.841, 19.706], [5.491, 4.729, 18.822], [0.807, 3.582, 17.257], [0.353, 5.011, 15.028], [1.405, 1.49, 18.016], [2.103, 9.248, 12.657], [2.936, 5.58, 14.305], [9.793, 3.501, 12.834], [8.909, 7.867, 16.015], [10.076, 2.604, 15.624], [6.062, 0.519, 19.881], [9.662, 3.829, 14.566], [7.408, -0.358, 17.738], [6.524, 5.19, 13.465], [2.01, -0.476, 17.188], [9.446, 3.68, 18.487]]}, "run_times": ["melt and quench of 2 cells with the learned potential PET-MAD, 64 runs (168 atoms): 2,280 to 5,525 s each on 4 vCPUs (AMD EPYC, Intel Xeon).", "r²SCAN relaxation, 128 runs (168 atoms): 89 to 735 s each on 16 vCPUs (AMD EPYC, Intel Xeon).", "HSE06 single point, 4 runs (168 atoms): 454 to 712 s each on 16 vCPUs (AMD EPYC)."]}